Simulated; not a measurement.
{"formula": "Na2SiO2(OH)2·4H2O", "space_group": "P-1", "property": "point defect", "of": {"defect": "H vacancy", "site": ["H", "2i", 0.2821, 0.9181, 0.4399]}, "method": {"name": "HSE06 supercell at one k-point, with the atoms held where r²SCAN+rVV10 left them after a search in PBEsol, and corrected for its size", "program": "VASP 6.6.1, with our DFT code for the band gap and the permittivities, and pydefect 0.10.1 for the correction"}, "notes": ["The remaining notes are on the crystal's structure and ground state.", "The gap in r²SCAN+rVV10 is typically 20 to 30% too narrow, by our tests."], "caution": "Some of these results are doubtful; see the notes after them.", "structure": {"cell": {"a": 6.593, "b": 7.843, "c": 8.425, "alpha": 108.71, "beta": 98.05, "gamma": 105.1}, "sites": [["Na", "2i", 0.129, 0.3133, 0.1612], ["Na", "2i", 0.3168, 0.5429, 0.6502], ["H", "2i", 0.0062, 0.8437, 0.2143], ["H", "2i", 0.0703, 0.7697, 0.5797], ["H", "2i", 0.1395, 0.1671, 0.4131], ["H", "2i", 0.1533, 0.469, 0.8915], ["H", "2i", 0.2488, 0.1908, 0.8454], ["H", "2i", 0.2821, 0.9181, 0.4399], ["H", "2i", 0.2912, 0.6869, 0.9879], ["H", "2i", 0.3846, 0.6795, 0.4051], ["H", "2i", 0.422, 0.139, 0.0422], ["H", "2i", 0.4586, 0.68, 0.2385], ["Si", "2i", 0.4699, 0.0359, 0.2667], ["O", "2i", 0.0868, 0.2745, 0.4215], ["O", "2i", 0.1286, 0.2398, 0.8729], ["O", "2i", 0.1722, 0.5959, 0.8868], ["O", "2i", 0.2598, 0.9761, 0.3511], ["O", "2i", 0.3254, 0.8167, 0.5766], ["O", "2i", 0.3847, 0.1541, 0.1551], ["O", "2i", 0.4198, 0.5964, 0.3032], ["O", "2i", 0.4876, 0.1483, 0.857]], "relaxed_in": "r²SCAN+rVV10", "starting_structure": "a calculated one from the Materials Project"}, "values": {"host_band_gap_eV": 6.41, "stable_charges": [1, 0, -1], "transition_levels": [{"charges": "+1/0", "above_valence_band_eV": 1.64, "below_conduction_band_eV": 4.77}, {"charges": "0/-1", "above_valence_band_eV": 1.97, "below_conduction_band_eV": 4.43}]}, "ground_state": {"method": "r²SCAN+rVV10", "program": "our DFT code", "energy_above_hull_meV_per_atom": 3, "magnetic_order": "none"}, "notes_on_the_results": {"notes": ["Charges from +1 to −1 were calculated, in a supercell of 126 atoms whose images lie 9.5 Å apart. There, at one mean-value k-point, away from Γ, VASP relaxed seven defect structures with PBEsol, and then, with r²SCAN+rVV10, the best at each charge that the defect held. A relaxation stops, often at its first step in the second functional, once it is predicted to gain under 4 meV more in the first or 8 meV in the second, and that gain is counted. One that runs out of steps may have up to 50 meV left. The size correction (after Kumagai and Oba) uses a static permittivity of 4.3 to 5.3 by axis. Of three sites it is on the one that is lowest at a charge of −1, by 0.43 and 0.52 eV in PBEsol. Its other charges were started only there, and on another site its levels may differ. Of the ten sites that H has, only three were calculated.", "VASP then ran HSE06 on three of the defect's structures and on the perfect cell, with the atoms held. Those are the states that were stable in r²SCAN or might become so, and the hybrid hasn't tested any other charge. The valence-band top is the perfect cell's highest level, moved by r²SCAN's step from its k-point to the true top, and the gap of 6.4 eV is HSE06's by our DFT code.", "As the Fermi level rises through the gap, the defect's charge goes from +1 to 0, then −1. (+1/0) lies 1.64 eV above the valence-band top and 4.77 eV below the conduction-band bottom. (0/−1) lies 1.97 eV above the valence-band top and 4.43 eV below the conduction-band bottom.", "Counting from the valence-band top, the study from r²SCAN+rVV10's energies, in the same gap, has (+1/0) at 1.24 eV; (0/−1) at 2.08 eV.", "At a charge of −1, its nearest O (at first 1.01 Å away) moves about 0.2 Å outwards. At a charge of 0, with one unpaired electron and 67% of the atoms' spin on one O, its nearest O (at first 1.01 Å away) moves by under 0.05 Å on average. At a charge of +1, its nearest O (at first 1.01 Å away) moves about 0.35 Å inwards, and two O have formed a bond of 1.49 Å.", "At a charge of −1, HSE06 leaves a force of 1.1 eV/Å, net of any in the perfect cell, on an atom, so that state might gain up to some tenths of an eV by relaxing.", "In the study in r²SCAN, the last hole at a charge of +1 is bound hardly more deeply, if at all, than one that traps itself in the perfect crystal, which gains 1.41 eV with its self-interaction avoided. So it may belong or pass to the host, and that charge may not be stable. HSE06 often makes so wide a gap too narrow, by a few tenths of an eV or, in the widest, by over 2 eV, so levels may lie further from one edge or both than is given, and one just inside the true gap may be missed."], "on_the_method": {"known_error": "This sort of defect wasn't checked systematically, but donors' levels deeper than 0.1 eV were 0.3 eV from measured ones on average, and anion vacancies' 0.5 eV."}}, "run_times": {"this_property": ["Our DFT code, r²SCAN single point, 2 runs (42 atoms): 7 s (36 k-points) and 17 s (120 k-points) on 16 vCPUs (AMD EPYC).", "Our DFT code, r²SCAN single point with band energies, 2 runs (42 atoms, 36 k-points): 11 s (bands at 30 k-points) and 21 s (bands at 145 k-points) on 16 vCPUs (AMD EPYC).", "Our DFT code, HSE06 single point with band energies (42 atoms, 18 k-points, bands at 1 k-point): 1.7 min on 16 vCPUs (AMD EPYC).", "Our DFT code, r²SCAN single point with band energies (42 atoms, 60 k-points, bands at 4 k-points): 26 s on 16 vCPUs (AMD EPYC).", "Our DFT code, r²SCAN DFPT Γ-point phonons, permittivity and Born charges with their ground state (42 atoms, 36 k-points, further k-points of its own for the field's response): 87 s on 16 vCPUs (AMD EPYC).", "pydefect, finite-size charge corrections, 9 runs: 2 to 4 s each on 4 vCPUs, summing to 23 s.", "Its runs, timed or not, include those on the perfect crystal, and the semilocal search for the defect's structures."]}}